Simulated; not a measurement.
{"material": "VNi₂ on InGaAs₂(001)", "family": "metallic compounds on III–V and II–VI semiconductors", "design": {"semiconductor": "InGaAs2", "face": "(001)", "contact": "VNi2"}, "name": "VNi₂ on InGaAs₂(001)", "semiconductor": "InGaAs2", "semiconductor_face": "(001)", "contact": "VNi2", "contact_structure": "relaxed from COD 1523674", "contact_space_group": "Immm", "spin": "none, so any magnetic order is left out", "terminating_element": null, "segregated_element": null, "method": "Periodic cells of alternating semiconductor and contact, each with two interfaces and its own orientation of the contact, which takes the strain. The learned potential PET-MAD chose each cell's endings and arrangement. Our DFT code then relaxed all but the semiconductor's middle in r²SCAN (PAW, 480 eV). A barrier joins r²SCAN's Fermi level to the bulk's HSE06 band edges through the electrostatic potential in that middle, with spin–orbit coupling in the valence edge. It and the interface energy are means of the cell's two interfaces. The interface energy is against the bulk semiconductor and the strained contact, whose strain energy is the learned potential's, at the chemical potentials given, which are in the middle of any range that is left free, and against the pure element for any added atoms. That with no reservoir has each cell at the potentials that favour it least, of those that the two crystals allow with the difference between the two mixed elements held as given. A relaxation has settled once its forces are under 0.12 eV/Å and the next step promises under 0.03 eV, or once they are under 0.35 eV/Å and two steps have gained under 0.03 eV.", "check_against_measurements": {"summary": "This method failed its comparison with measurements on such contacts. Against 47 published barriers of cleanly laid contacts on III–V crystals, nearly all pure metals and two on an antimony-covered face, it was 0.30 eV off (root mean square), and 0.19 eV too low on average. The difference between two contacts on one crystal was 0.22 eV off, which is worse than the 0.17 eV of predicting none, though the difference between two semiconductors under one metal did beat that. These compounds, the ordered alloys and interface energies are unchecked. So these values are this method's, and aren't known to be a real contact's.", "properties": {}}, "notes": ["arsenic's chemical potential is against its layers as r²SCAN relaxed them, which lie much further apart than in grey arsenic", "every interface is clean and at 0 K; the search lets the outer 3 to 4 Å of each crystal mix, which for a reactive metal can take up most or all of the contact, as that may be only 11 Å thick", "the search is short and can miss the lowest arrangement, and the barriers have no image lowering or band bending", "the k-mesh is shifted to leave out the zone's centre, so states at a band's very edge aren't sampled; a negative barrier means that the Fermi level lies in the band, and its size is rough", "VASP supplied the band edges' small steps from the k-mesh to the true extrema, and the spin–orbit shift", "the two mixed elements' chemical potentials differ as the energies of formation of InAs and GaAs do, or as nearly as the contact allows", "InGaAs₂ is an ordered crystal, which stands for the alloy with equal parts"], "caution": "Some of these results are doubtful; see the notes after them.", "electron_barrier_eV": -0.03, "hole_barrier_eV": 0.55, "hse06_band_gap_eV": 0.52, "interface_energy_J_per_m2": 0.75, "interface_energy_with_no_reservoir_J_per_m2": 1.07, "values_are": "means over the cells", "cells_without_a_result": 0, "barrier_standard_error_eV": 0.07, "barrier_standard_error_is": "from the 0.14 eV by which such a contact's cells usually scatter", "chemical_potentials_against_the_elements_eV": {"In": -0.36, "Ga": -0.49, "As": -0.36, "V": -0.34, "Ni": -0.17}, "cells": [{"contact_face": "(011)", "contact_strains_percent": [-0.2, -0.3], "area_angstrom2": 103.5, "formula": "As48Ga22In24Ni101V40", "electron_barrier_eV": -0.02, "hole_barrier_eV": 0.54, "interface_energy_J_per_m2": 0.83, "depth_of_the_deepest_atom_whose_bonding_differs_from_the_bulks_angstrom": 4.2, "k_mesh": [4, 2, 1], "largest_force_eV_per_angstrom": 0.045, "relaxation_settled": true, "thickest_mixed_layer_angstrom": 1.1, "contact_atoms": 141, "contact_atoms_over_3.6_angstrom_from_the_semiconductors": 87, "structure_from_the_learned_potential": {"lattice_angstrom": [[8.308, 0.0, 0.0], [0.0, 12.462, 0.0], [3.481, -3.546, 36.973]], "species": ["Ni", "Ni", "Ni", "Ni", "Ni", "Ni", "Ni", "Ni", "Ni", "Ni", "V", "V", "V", "V", "V", "V", "V", "V", "V", "V", "Ni", "Ni", "Ni", "Ni", "Ni", "Ni", "Ni", "Ni", "Ni", "Ni", "Ni", "Ni", "Ni", "Ni", "Ni", "Ni", "Ni", "Ni", "Ni", "Ni", "As", "As", "As", "As", "As", "As", "Ni", "Ni", "In", "In", "In", "In", "In", "In", "As", "As", "As", "As", "As", "As", "Ga", "Ga", "Ga", "Ga", "Ga", "Ga", "As", "As", "As", "As", "As", "As", "In", "In", "In", "In", "In", "In", "As", "As", "As", "As", "As", "As", "Ga", "Ga", "Ga", "Ga", "Ga", "Ga", "As", "As", "As", "As", "As", "As", "In", "In", "In", "In", "In", "In", "As", "As", "As", "As", "As", "As", "Ga", "Ga", "Ga", "Ga", "Ga", "Ga", "As", "As", "As", "As", "As", "As", "In", "In", "In", "In", "In", "In", "As", "Ni", "Ga", "Ga", "Ga", "As", "As", "As", "As", "Ni", "Ni", "Ni", "Ni", "Ni", "Ga", "Ni", "Ni", "As", "Ni", "Ni", "Ni", "Ni", "Ni", "Ni", "Ni", "Ni", "Ni", "Ni", "Ni", "V", "V", "V", "V", "V", "V", "V", "V", "V", "V", "Ni", "Ni", "Ni", "Ni", "Ni", "Ni", "Ni", "Ni", "Ni", "Ni", "Ni", "Ni", "Ni", "Ni", "Ni", "Ni", "Ni", "Ni", "Ni", "Ni", "V", "V", "V", "V", "V", "V", "V", "V", "V", "V", "Ni", "Ni", "Ni", "Ni", "Ni", "Ni", "Ni", "Ni", "Ni", "Ni", "Ni", "Ni", "Ni", "Ni", "Ni", "Ni", "Ni", "Ni", "Ni", "Ni", "V", "V", "V", "V", "V", "V", "V", "V", "V", "V", "Ni", "Ni", "Ni", "Ni", "Ni", "Ni", "Ni", "Ni", "Ni", "Ni"], "cartesian_positions_angstrom": [[0.733, 9.355, -15.967], [4.889, 3.115, -15.965], [4.891, 5.624, -15.952], [4.883, 10.588, -15.951], [0.737, 6.846, -15.954], [0.731, 1.882, -15.952], [0.726, 11.85, -15.948], [4.88, 0.62, -15.946], [0.734, 4.367, -15.932], [4.886, 8.102, -15.93], [6.759, 11.846, -14.905], [2.632, 8.085, -14.904], [2.606, 0.626, -14.904], [6.789, 4.384, -14.903], [6.778, 1.898, -14.905], [2.622, 10.573, -14.905], [2.618, 3.124, -14.874], [6.772, 9.347, -14.875], [6.789, 6.846, -14.86], [2.635, 5.624, -14.86], [4.527, 4.358, -13.907], [0.371, 8.112, -13.909], [4.518, 11.796, -13.846], [0.366, 10.592, -13.85], [0.364, 0.673, -13.846], [4.521, 1.878, -13.847], [0.427, 3.099, -13.812], [4.579, 9.37, -13.811], [4.582, 6.839, -13.795], [0.427, 5.63, -13.795], [6.438, 10.638, -12.748], [2.285, 1.832, -12.745], [6.415, 3.112, -12.725], [2.259, 9.358, -12.726], [6.362, 0.674, -12.682], [2.208, 11.795, -12.684], [2.283, 6.879, -12.675], [6.438, 5.59, -12.674], [2.384, 4.354, -12.439], [6.538, 8.115, -12.438], [4.09, 0.51, -11.919], [8.244, 11.956, -11.92], [4.144, 8.134, -11.914], [-0.007, 4.334, -11.915], [4.669, 4.332, -11.692], [0.513, 8.137, -11.694], [0.033, 1.902, -11.579], [4.185, 10.564, -11.579], [6.069, 2.072, -10.307], [1.914, 10.4, -10.306], [6.386, 10.0, -10.282], [2.229, 2.476, -10.281], [2.099, 5.965, -10.254], [6.251, 6.514, -10.254], [4.151, 10.42, -8.801], [8.305, 2.048, -8.801], [4.167, 6.257, -8.632], [8.321, 6.212, -8.634], [8.305, 10.324, -8.552], [4.15, 2.146, -8.553], [-0.014, 0.017, -7.319], [8.295, 4.122, -7.342], [8.347, 8.242, -7.211], [4.14, 12.454, -7.32], [4.193, 4.227, -7.21], [4.141, 8.346, -7.341], [6.22, 0.004, -5.945], [6.272, 4.149, -5.905], [6.217, 8.313, -5.937], [2.067, 12.459, -5.945], [2.063, 4.15, -5.937], [2.118, 8.313, -5.905], [6.231, 10.385, -4.323], [6.231, 2.077, -4.323], [6.231, 6.231, -4.323], [2.077, 10.385, -4.323], [2.077, 2.077, -4.323], [2.077, 6.231, -4.323], [0.0, 10.385, -2.726], [8.308, 2.077, -2.726], [8.308, 6.231, -2.726], [4.154, 10.385, -2.726], [4.154, 2.077, -2.726], [4.154, 6.231, -2.726], [0.0, 0.0, -1.363], [8.308, 4.154, -1.363], [8.308, 8.308, -1.363], [4.154, 12.462, -1.363], [4.154, 4.154, -1.363], [4.154, 8.308, -1.363], [6.231, 0.0, 0.0], [6.231, 4.154, 0.0], [6.231, 8.308, 0.0], [2.077, 12.462, 0.0], [2.077, 4.154, 0.0], [2.077, 8.308, 0.0], [6.231, 10.385, 1.597], [6.231, 2.077, 1.597], [6.231, 6.231, 1.597], [2.077, 10.385, 1.597], [2.077, 2.077, 1.597], [2.077, 6.231, 1.597], [0.0, 10.385, 3.195], [8.308, 2.077, 3.195], [8.308, 6.231, 3.195], [4.154, 10.385, 3.195], [4.154, 2.077, 3.195], [4.154, 6.231, 3.195], [0.0, 0.0, 4.557], [8.308, 4.154, 4.557], [8.308, 8.308, 4.557], [4.154, 12.462, 4.557], [4.154, 4.154, 4.557], [4.154, 8.308, 4.557], [6.238, -0.044, 5.936], [6.237, 4.157, 5.914], [6.228, 8.285, 5.931], [2.082, 12.506, 5.928], [2.086, 4.138, 5.924], [2.056, 8.341, 5.971], [2.522, 6.231, 7.45], [6.405, 2.066, 7.463], [2.16, 10.457, 7.555], [2.084, 2.096, 7.605], [6.058, 6.187, 7.58], [6.312, 10.364, 7.597], [7.724, 8.226, 9.116], [4.206, 5.855, 9.286], [4.366, 8.146, 9.38], [4.18, 10.663, 9.368], [-0.021, 2.047, 9.361], [-0.058, 4.724, 9.396], [4.212, 3.55, 9.405], [4.203, 0.733, 9.429], [0.067, 11.806, 9.453], [5.992, 2.095, 10.136], [1.91, 0.792, 10.207], [6.139, 9.532, 10.2], [1.916, 3.304, 10.226], [1.937, 10.753, 10.261], [2.036, 5.824, 10.294], [6.099, 11.998, 10.264], [6.178, 7.002, 10.304], [1.818, 8.448, 10.405], [6.094, 4.612, 10.354], [3.788, 2.079, 11.367], [7.957, 3.323, 11.39], [7.938, 0.809, 11.393], [3.807, 12.014, 11.428], [7.981, 8.295, 11.45], [8.067, 5.818, 11.45], [3.841, 9.524, 11.461], [7.972, 10.756, 11.46], [3.812, 4.584, 11.46], [3.867, 7.04, 11.494], [1.574, 2.048, 12.454], [1.587, 12.07, 12.474], [5.742, 0.823, 12.461], [5.767, 8.316, 12.495], [5.747, 3.282, 12.485], [5.751, 10.796, 12.501], [5.76, 5.804, 12.543], [1.59, 4.499, 12.558], [1.603, 7.082, 12.612], [1.588, 9.619, 12.612], [7.646, 2.065, 13.519], [3.492, 0.829, 13.536], [3.492, 3.298, 13.541], [7.646, 7.047, 13.564], [7.645, 12.04, 13.553], [3.496, 10.81, 13.571], [7.64, 4.549, 13.559], [7.641, 9.542, 13.576], [3.504, 8.303, 13.587], [3.486, 5.794, 13.59], [1.205, 5.798, 14.657], [5.364, 4.548, 14.632], [1.206, 8.302, 14.677], [5.369, 7.054, 14.637], [1.209, 10.814, 14.666], [5.37, 9.55, 14.633], [1.217, 0.828, 14.623], [5.373, 12.046, 14.624], [1.213, 3.304, 14.631], [5.375, 2.062, 14.614], [7.252, 5.799, 15.701], [3.104, 4.549, 15.705], [7.25, 8.3, 15.719], [3.103, 7.049, 15.72], [7.255, 10.801, 15.705], [3.106, 9.556, 15.712], [7.269, 0.823, 15.688], [3.112, 12.052, 15.697], [7.262, 3.304, 15.691], [3.113, 2.065, 15.69], [4.994, 5.802, 16.755], [0.84, 4.553, 16.762], [4.992, 8.301, 16.759], [0.835, 7.047, 16.772], [4.998, 10.796, 16.755], [0.836, 9.551, 16.772], [5.005, 0.822, 16.752], [0.844, 12.047, 16.766], [5.001, 3.307, 16.751], [0.848, 2.067, 16.754], [2.709, 5.801, 17.84], [6.863, 4.554, 17.828], [2.706, 8.299, 17.838], [6.86, 7.048, 17.835], [2.713, 10.796, 17.832], [6.86, 9.547, 17.84], [2.716, 0.825, 17.829], [6.868, 12.04, 17.837], [2.714, 3.311, 17.834], [6.87, 2.065, 17.831], [0.446, 5.796, 18.894], [4.603, 4.553, 18.881], [0.442, 8.296, 18.891], [4.598, 7.054, 18.885], [0.446, 10.792, 18.889], [4.6, 9.549, 18.887], [0.45, 0.829, 18.885], [4.607, 12.044, 18.889], [0.45, 3.316, 18.888], [4.607, 2.062, 18.886], [6.493, 5.798, 19.947], [2.336, 4.555, 19.965], [6.487, 8.294, 19.955], [2.333, 7.05, 19.963], [6.49, 10.792, 19.964], [2.334, 9.548, 19.954], [6.493, 0.823, 19.964], [2.342, 12.044, 19.946], [6.495, 3.308, 19.954], [2.342, 2.07, 19.955]]}, "structure_relaxed_in_r2scan": {"lattice_angstrom": [[8.308, 0.0, 0.0], [0.0, 12.462, 0.0], [3.495, -3.543, 37.018]], "species": ["Ni", "Ni", "Ni", "Ni", "Ni", "Ni", "Ni", "Ni", "Ni", "Ni", "V", "V", "V", "V", "V", "V", "V", "V", "V", "V", "Ni", "Ni", "Ni", "Ni", "Ni", "Ni", "Ni", "Ni", "Ni", "Ni", "Ni", "Ni", "Ni", "Ni", "Ni", "Ni", "Ni", "Ni", "Ni", "Ni", "As", "As", "As", "As", "As", "As", "Ni", "Ni", "In", "In", "In", "In", "In", "In", "As", "As", "As", "As", "As", "As", "Ga", "Ga", "Ga", "Ga", "Ga", "Ga", "As", "As", "As", "As", "As", "As", "In", "In", "In", "In", "In", "In", "As", "As", "As", "As", "As", "As", "Ga", "Ga", "Ga", "Ga", "Ga", "Ga", "As", "As", "As", "As", "As", "As", "In", "In", "In", "In", "In", "In", "As", "As", "As", "As", "As", "As", "Ga", "Ga", "Ga", "Ga", "Ga", "Ga", "As", "As", "As", "As", "As", "As", "In", "In", "In", "In", "In", "In", "As", "Ni", "Ga", "Ga", "Ga", "As", "As", "As", "As", "Ni", "Ni", "Ni", "Ni", "Ni", "Ga", "Ni", "Ni", "As", "Ni", "Ni", "Ni", "Ni", "Ni", "Ni", "Ni", "Ni", "Ni", "Ni", "Ni", "V", "V", "V", "V", "V", "V", "V", "V", "V", "V", "Ni", "Ni", "Ni", "Ni", "Ni", "Ni", "Ni", "Ni", "Ni", "Ni", "Ni", "Ni", "Ni", "Ni", "Ni", "Ni", "Ni", "Ni", "Ni", "Ni", "V", "V", "V", "V", "V", "V", "V", "V", "V", "V", "Ni", "Ni", "Ni", "Ni", "Ni", "Ni", "Ni", "Ni", "Ni", "Ni", "Ni", "Ni", "Ni", "Ni", "Ni", "Ni", "Ni", "Ni", "Ni", "Ni", "V", "V", "V", "V", "V", "V", "V", "V", "V", "V", "Ni", "Ni", "Ni", "Ni", "Ni", "Ni", "Ni", "Ni", "Ni", "Ni"], "cartesian_positions_angstrom": [[0.737, 9.354, -15.971], [4.892, 3.117, -15.968], [4.893, 5.621, -15.951], [4.878, 10.59, -15.959], [0.74, 6.851, -15.954], [0.727, 1.881, -15.959], [0.72, 11.852, -15.961], [4.874, 0.62, -15.96], [0.728, 4.366, -15.94], [4.88, 8.104, -15.94], [6.767, 11.848, -14.915], [2.645, 8.083, -14.912], [2.614, 0.624, -14.913], [6.802, 4.387, -14.91], [6.788, 1.899, -14.905], [2.632, 10.572, -14.906], [2.627, 3.129, -14.87], [6.78, 9.343, -14.872], [6.799, 6.853, -14.858], [2.645, 5.618, -14.857], [4.541, 4.348, -13.899], [0.386, 8.123, -13.901], [4.538, 11.795, -13.845], [0.37, 10.594, -13.862], [0.385, 0.674, -13.845], [4.524, 1.876, -13.86], [0.45, 3.094, -13.805], [4.602, 9.375, -13.805], [4.592, 6.842, -13.805], [0.438, 5.63, -13.805], [6.428, 10.646, -12.732], [2.274, 1.825, -12.73], [6.403, 3.111, -12.745], [2.249, 9.359, -12.746], [6.345, 0.676, -12.697], [2.19, 11.793, -12.696], [2.263, 6.881, -12.683], [6.416, 5.591, -12.683], [2.389, 4.354, -12.418], [6.544, 8.118, -12.418], [4.067, 0.517, -11.929], [8.222, 11.954, -11.928], [4.111, 8.13, -11.931], [-0.044, 4.342, -11.934], [4.676, 4.335, -11.672], [0.521, 8.137, -11.675], [0.011, 1.891, -11.57], [4.167, 10.58, -11.572], [6.042, 2.085, -10.326], [1.89, 10.386, -10.326], [6.385, 9.887, -10.291], [2.229, 2.586, -10.291], [2.106, 5.939, -10.267], [6.26, 6.533, -10.267], [4.155, 10.412, -8.805], [8.308, 2.057, -8.804], [4.173, 6.26, -8.618], [8.327, 6.207, -8.619], [8.295, 10.34, -8.548], [4.14, 2.128, -8.548], [-0.009, 0.033, -7.323], [8.291, 4.119, -7.338], [8.348, 8.25, -7.214], [4.145, 12.435, -7.323], [4.193, 4.217, -7.214], [4.137, 8.349, -7.338], [6.224, 0.006, -5.943], [6.27, 4.147, -5.897], [6.216, 8.315, -5.931], [2.069, 12.458, -5.942], [2.061, 4.148, -5.931], [2.116, 8.316, -5.897], [6.231, 10.385, -4.323], [6.231, 2.077, -4.323], [6.231, 6.231, -4.323], [2.077, 10.385, -4.323], [2.077, 2.077, -4.323], [2.077, 6.231, -4.323], [0.0, 10.385, -2.726], [8.308, 2.077, -2.726], [8.308, 6.231, -2.726], [4.154, 10.385, -2.726], [4.154, 2.077, -2.726], [4.154, 6.231, -2.726], [0.0, 0.0, -1.363], [8.308, 4.154, -1.363], [8.308, 8.308, -1.363], [4.154, 12.462, -1.363], [4.154, 4.154, -1.363], [4.154, 8.308, -1.363], [6.231, 0.0, 0.0], [6.231, 4.154, 0.0], [6.231, 8.308, 0.0], [2.077, 12.462, 0.0], [2.077, 4.154, 0.0], [2.077, 8.308, 0.0], [6.231, 10.385, 1.597], [6.231, 2.077, 1.597], [6.231, 6.231, 1.597], [2.077, 10.385, 1.597], [2.077, 2.077, 1.597], [2.077, 6.231, 1.597], [0.0, 10.385, 3.195], [8.308, 2.077, 3.195], [8.308, 6.231, 3.195], [4.154, 10.385, 3.195], [4.154, 2.077, 3.195], [4.154, 6.231, 3.195], [0.0, 0.0, 4.557], [8.308, 4.154, 4.557], [8.308, 8.308, 4.557], [4.154, 12.462, 4.557], [4.154, 4.154, 4.557], [4.154, 8.308, 4.557], [6.238, -0.049, 5.936], [6.239, 4.173, 5.914], [6.228, 8.285, 5.896], [2.081, 12.504, 5.93], [2.082, 4.133, 5.91], [2.063, 8.343, 5.96], [2.507, 6.223, 7.454], [6.4, 2.07, 7.47], [2.12, 10.449, 7.585], [2.103, 2.101, 7.622], [6.086, 6.217, 7.599], [6.345, 10.339, 7.599], [7.722, 8.218, 9.076], [4.221, 5.881, 9.275], [4.366, 8.152, 9.384], [4.195, 10.672, 9.358], [-0.024, 2.05, 9.355], [-0.036, 4.723, 9.404], [4.202, 3.562, 9.402], [4.206, 0.736, 9.437], [0.072, 11.823, 9.478], [5.974, 2.097, 10.141], [1.907, 0.795, 10.217], [6.141, 9.523, 10.208], [1.907, 3.292, 10.218], [1.934, 10.753, 10.265], [2.034, 5.81, 10.254], [6.102, 11.999, 10.268], [6.182, 7.017, 10.326], [1.831, 8.45, 10.395], [6.099, 4.617, 10.36], [3.762, 2.072, 11.383], [7.935, 3.315, 11.401], [7.918, 0.821, 11.404], [3.78, 12.006, 11.43], [7.969, 8.305, 11.428], [8.028, 5.821, 11.457], [3.821, 9.524, 11.465], [7.946, 10.755, 11.473], [3.794, 4.593, 11.452], [3.842, 7.039, 11.504], [1.558, 2.05, 12.456], [1.572, 12.066, 12.47], [5.729, 0.838, 12.456], [5.758, 8.309, 12.479], [5.732, 3.28, 12.47], [5.733, 10.802, 12.492], [5.755, 5.794, 12.536], [1.582, 4.512, 12.532], [1.598, 7.07, 12.601], [1.58, 9.613, 12.598], [7.644, 2.066, 13.535], [3.492, 0.829, 13.535], [3.49, 3.302, 13.542], [7.661, 7.05, 13.561], [7.642, 12.042, 13.554], [3.49, 10.808, 13.573], [7.644, 4.551, 13.558], [7.649, 9.542, 13.57], [3.504, 8.304, 13.585], [3.489, 5.793, 13.591], [1.201, 5.799, 14.66], [5.36, 4.547, 14.646], [1.2, 8.305, 14.68], [5.366, 7.052, 14.643], [1.203, 10.816, 14.667], [5.366, 9.555, 14.639], [1.211, 0.83, 14.631], [5.366, 12.046, 14.633], [1.21, 3.305, 14.636], [5.367, 2.063, 14.627], [7.254, 5.799, 15.707], [3.103, 4.551, 15.711], [7.245, 8.306, 15.726], [3.099, 7.048, 15.722], [7.256, 10.801, 15.71], [3.102, 9.552, 15.721], [7.266, 0.82, 15.698], [3.112, 12.052, 15.704], [7.259, 3.305, 15.698], [3.11, 2.066, 15.695], [4.997, 5.804, 16.769], [0.845, 4.553, 16.773], [4.992, 8.302, 16.773], [0.838, 7.048, 16.781], [5.002, 10.799, 16.765], [0.838, 9.553, 16.786], [5.008, 0.823, 16.767], [0.848, 12.051, 16.778], [5.004, 3.305, 16.768], [0.852, 2.068, 16.768], [2.709, 5.801, 17.854], [6.864, 4.552, 17.841], [2.706, 8.298, 17.853], [6.858, 7.049, 17.847], [2.711, 10.801, 17.845], [6.859, 9.552, 17.858], [2.717, 0.83, 17.844], [6.868, 12.045, 17.852], [2.714, 3.311, 17.848], [6.871, 2.067, 17.847], [0.456, 5.798, 18.918], [4.608, 4.552, 18.914], [0.448, 8.29, 18.916], [4.605, 7.056, 18.909], [0.453, 10.794, 18.915], [4.604, 9.558, 18.913], [0.456, 0.833, 18.918], [4.614, 12.046, 18.916], [0.456, 3.323, 18.916], [4.613, 2.06, 18.916], [6.509, 5.804, 19.966], [2.353, 4.558, 19.988], [6.5, 8.294, 19.97], [2.348, 7.052, 19.988], [6.504, 10.796, 19.99], [2.347, 9.553, 19.97], [6.51, 0.825, 19.988], [2.358, 12.042, 19.967], [6.512, 3.307, 19.976], [2.358, 2.075, 19.977]]}}, {"contact_face": "(101)", "contact_strains_percent": [4.7, -6.0], "area_angstrom2": 69.0, "formula": "As32Ga13In17Ni60V25", "electron_barrier_eV": -0.13, "hole_barrier_eV": 0.64, "interface_energy_J_per_m2": 0.62, "depth_of_the_deepest_atom_whose_bonding_differs_from_the_bulks_angstrom": 4.3, "k_mesh": [4, 4, 1], "largest_force_eV_per_angstrom": 0.049, "relaxation_settled": true, "thickest_mixed_layer_angstrom": 0.0, "contact_atoms": 85, "contact_atoms_over_3.6_angstrom_from_the_semiconductors": 46, "structure_from_the_learned_potential": {"lattice_angstrom": [[-8.308, 0.0, 0.0], [-4.154, -8.308, 0.0], [1.623, 0.06, 36.174]], "species": ["Ni", "Ni", "Ni", "Ni", "Ni", "Ni", "Ni", "Ni", "Ni", "Ni", "V", "V", "V", "V", "V", "Ni", "Ni", "Ni", "Ni", "Ni", "Ni", "Ni", "Ni", "Ni", "Ni", "As", "As", "As", "As", "In", "In", "In", "In", "In", "As", "As", "As", "As", "Ga", "Ga", "Ga", "Ga", "As", "As", "As", "As", "In", "In", "In", "In", "As", "As", "As", "As", "Ga", "Ga", "Ga", "Ga", "As", "As", "As", "As", "In", "In", "In", "In", "As", "As", "As", "As", "Ga", "Ga", "Ga", "Ga", "As", "As", "As", "As", "In", "In", "In", "In", "Ga", "As", "As", "As", "As", "Ni", "Ni", "Ni", "Ni", "Ni", "Ni", "Ni", "Ni", "Ni", "Ni", "V", "V", "V", "V", "V", "Ni", "Ni", "Ni", "Ni", "Ni", "Ni", "Ni", "Ni", "Ni", "Ni", "V", "V", "V", "V", "V", "Ni", "Ni", "Ni", "Ni", "Ni", "Ni", "Ni", "Ni", "Ni", "Ni", "V", "V", "V", "V", "V", "Ni", "Ni", "Ni", "Ni", "Ni", "Ni", "Ni", "Ni", "Ni", "Ni", "V", "V", "V", "V", "V"], "cartesian_positions_angstrom": [[-8.833, -6.214, -16.281], [-4.682, -4.544, -16.288], [-4.68, -7.887, -16.29], [-8.838, -2.889, -16.288], [-4.683, -1.239, -16.29], [-7.112, -1.259, -15.5], [-2.957, -2.87, -15.499], [-11.262, -6.216, -15.479], [-7.129, -4.528, -15.47], [-7.13, -7.906, -15.472], [-1.323, -1.23, -14.691], [-5.478, -2.896, -14.689], [-9.605, -7.887, -14.678], [-9.605, -4.548, -14.674], [-5.463, -6.217, -14.697], [-12.056, -7.899, -13.936], [-3.748, -4.533, -13.933], [-7.929, -6.217, -13.89], [-7.945, -2.853, -13.84], [-3.791, -1.271, -13.842], [-6.241, -4.573, -12.958], [-6.24, -7.86, -12.962], [-10.226, -6.218, -12.894], [-6.198, -1.238, -12.866], [-2.045, -2.881, -12.868], [-8.641, -1.111, -12.326], [-4.486, -3.011, -12.326], [-8.604, -4.515, -12.278], [-8.601, -7.919, -12.282], [-4.323, -6.216, -12.101], [-6.597, -6.214, -10.516], [-2.056, -2.338, -10.317], [-6.214, -1.802, -10.317], [-10.402, -6.241, -10.248], [-4.32, -6.229, -8.751], [-8.28, -2.11, -8.679], [-4.126, -2.036, -8.681], [-8.362, -6.225, -8.616], [-8.285, -4.121, -7.245], [-4.163, -4.16, -7.334], [-4.129, -0.022, -7.247], [-0.009, 0.015, -7.332], [-2.088, -4.156, -5.944], [-6.207, -4.156, -5.923], [-6.241, 0.002, -5.945], [-2.053, 0.001, -5.922], [-10.385, -6.231, -4.323], [-6.231, -6.231, -4.323], [-6.231, -2.077, -4.323], [-2.077, -2.077, -4.323], [-8.308, -6.231, -2.726], [-4.154, -6.231, -2.726], [-4.154, -2.077, -2.726], [-8.308, -2.077, -2.726], [-8.308, -4.154, -1.363], [-4.154, -4.154, -1.363], [-4.154, 0.0, -1.363], [0.0, 0.0, -1.363], [-2.077, -4.154, 0.0], [-6.231, -4.154, 0.0], [-6.231, 0.0, 0.0], [-2.077, 0.0, 0.0], [-10.385, -6.231, 1.597], [-6.231, -6.231, 1.597], [-6.231, -2.077, 1.597], [-2.077, -2.077, 1.597], [-8.308, -6.231, 3.195], [-4.154, -6.231, 3.195], [-4.154, -2.077, 3.195], [-8.308, -2.077, 3.195], [-8.308, -4.154, 4.557], [-4.154, -4.154, 4.557], [-4.154, 0.0, 4.557], [0.0, 0.0, 4.557], [-2.09, -4.178, 5.895], [-6.212, -4.191, 5.992], [-6.242, 0.009, 5.9], [-2.064, 0.021, 5.973], [-10.329, -6.237, 7.5], [-2.14, -2.12, 7.52], [-6.274, -2.041, 7.545], [-6.317, -6.25, 7.692], [-8.421, -6.154, 9.399], [-4.137, -7.8, 9.387], [-4.172, -1.118, 9.38], [-8.344, -2.891, 9.384], [-4.134, -4.506, 9.403], [-6.593, -1.214, 10.053], [-6.578, -7.739, 10.099], [-2.442, -2.803, 10.054], [-10.772, -6.155, 10.086], [-6.58, -4.556, 10.12], [-0.693, -1.172, 10.938], [-4.846, -2.829, 10.951], [-9.025, -4.472, 10.996], [-9.025, -7.848, 10.995], [-4.843, -6.155, 11.012], [-7.324, -2.845, 11.774], [-3.17, -1.159, 11.768], [-11.479, -7.83, 11.791], [-7.334, -6.157, 11.811], [-3.169, -4.487, 11.805], [-1.519, -2.797, 12.589], [-9.815, -6.162, 12.576], [-5.659, -7.848, 12.586], [-5.656, -4.468, 12.593], [-5.675, -1.202, 12.594], [-8.098, -1.184, 13.393], [-8.112, -4.476, 13.39], [-3.944, -2.815, 13.397], [-8.108, -7.842, 13.39], [-3.948, -6.163, 13.399], [-2.274, -4.491, 14.228], [-6.431, -6.158, 14.207], [-10.583, -7.824, 14.231], [-2.275, -1.172, 14.257], [-6.43, -2.833, 14.256], [-4.764, -4.498, 15.022], [-8.921, -6.16, 15.008], [-4.767, -7.817, 15.025], [-4.767, -1.168, 15.037], [-8.92, -2.831, 15.033], [-7.244, -4.51, 15.827], [-3.085, -6.159, 15.826], [-7.243, -7.806, 15.831], [-7.249, -1.164, 15.839], [-3.095, -2.839, 15.838], [-9.737, -4.5, 16.63], [-5.582, -6.157, 16.635], [-9.736, -7.814, 16.641], [-1.426, -1.169, 16.649], [-5.581, -2.838, 16.643], [-3.921, -4.514, 17.447], [-8.078, -6.155, 17.451], [-3.92, -7.799, 17.45], [-3.912, -1.162, 17.447], [-8.067, -2.846, 17.444], [-6.395, -4.505, 18.257], [-10.545, -6.154, 18.265], [-6.397, -7.807, 18.259], [-6.4, -1.168, 18.248], [-2.245, -2.843, 18.247], [-8.886, -4.494, 19.05], [-4.735, -6.156, 19.079], [-8.886, -7.82, 19.05], [-0.582, -1.172, 19.019], [-4.736, -2.835, 19.019]]}, "structure_relaxed_in_r2scan": {"lattice_angstrom": [[-8.308, 0.0, 0.0], [-4.154, -8.308, 0.0], [1.668, 0.061, 36.215]], "species": ["Ni", "Ni", "Ni", "Ni", "Ni", "Ni", "Ni", "Ni", "Ni", "Ni", "V", "V", "V", "V", "V", "Ni", "Ni", "Ni", "Ni", "Ni", "Ni", "Ni", "Ni", "Ni", "Ni", "As", "As", "As", "As", "In", "In", "In", "In", "In", "As", "As", "As", "As", "Ga", "Ga", "Ga", "Ga", "As", "As", "As", "As", "In", "In", "In", "In", "As", "As", "As", "As", "Ga", "Ga", "Ga", "Ga", "As", "As", "As", "As", "In", "In", "In", "In", "As", "As", "As", "As", "Ga", "Ga", "Ga", "Ga", "As", "As", "As", "As", "In", "In", "In", "In", "Ga", "As", "As", "As", "As", "Ni", "Ni", "Ni", "Ni", "Ni", "Ni", "Ni", "Ni", "Ni", "Ni", "V", "V", "V", "V", "V", "Ni", "Ni", "Ni", "Ni", "Ni", "Ni", "Ni", "Ni", "Ni", "Ni", "V", "V", "V", "V", "V", "Ni", "Ni", "Ni", "Ni", "Ni", "Ni", "Ni", "Ni", "Ni", "Ni", "V", "V", "V", "V", "V", "Ni", "Ni", "Ni", "Ni", "Ni", "Ni", "Ni", "Ni", "Ni", "Ni", "V", "V", "V", "V", "V"], "cartesian_positions_angstrom": [[-8.851, -6.215, -16.301], [-4.699, -4.545, -16.308], [-4.696, -7.885, -16.308], [-8.851, -2.895, -16.299], [-4.696, -1.235, -16.301], [-7.116, -1.258, -15.489], [-2.955, -2.876, -15.49], [-11.268, -6.216, -15.482], [-7.132, -4.536, -15.468], [-7.128, -7.908, -15.471], [-1.32, -1.233, -14.7], [-5.478, -2.89, -14.702], [-9.605, -7.885, -14.696], [-9.602, -4.552, -14.691], [-5.461, -6.218, -14.723], [-12.055, -7.894, -13.95], [-3.745, -4.536, -13.949], [-7.923, -6.223, -13.92], [-7.931, -2.86, -13.847], [-3.774, -1.266, -13.847], [-6.241, -4.616, -12.947], [-6.245, -7.824, -12.93], [-10.206, -6.22, -12.884], [-6.203, -1.238, -12.888], [-2.047, -2.884, -12.879], [-8.664, -1.111, -12.329], [-4.502, -3.009, -12.339], [-8.607, -4.51, -12.284], [-8.608, -7.925, -12.286], [-4.291, -6.213, -12.121], [-6.591, -6.249, -10.531], [-2.023, -2.426, -10.315], [-6.182, -1.72, -10.322], [-10.421, -6.223, -10.23], [-4.339, -6.234, -8.703], [-8.264, -2.097, -8.67], [-4.113, -2.054, -8.674], [-8.362, -6.228, -8.613], [-8.281, -4.117, -7.258], [-4.17, -4.167, -7.323], [-4.132, -0.033, -7.259], [-0.016, 0.012, -7.318], [-2.084, -4.157, -5.937], [-6.214, -4.152, -5.91], [-6.239, 0.003, -5.934], [-2.064, -0.001, -5.911], [-10.385, -6.231, -4.323], [-6.231, -6.231, -4.323], [-6.231, -2.077, -4.323], [-2.077, -2.077, -4.323], [-8.308, -6.231, -2.726], [-4.154, -6.231, -2.726], [-4.154, -2.077, -2.726], [-8.308, -2.077, -2.726], [-8.308, -4.154, -1.363], [-4.154, -4.154, -1.363], [-4.154, 0.0, -1.363], [0.0, 0.0, -1.363], [-2.077, -4.154, 0.0], [-6.231, -4.154, 0.0], [-6.231, 0.0, 0.0], [-2.077, 0.0, 0.0], [-10.385, -6.231, 1.597], [-6.231, -6.231, 1.597], [-6.231, -2.077, 1.597], [-2.077, -2.077, 1.597], [-8.308, -6.231, 3.195], [-4.154, -6.231, 3.195], [-4.154, -2.077, 3.195], [-8.308, -2.077, 3.195], [-8.308, -4.154, 4.557], [-4.154, -4.154, 4.557], [-4.154, 0.0, 4.557], [0.0, 0.0, 4.557], [-2.093, -4.161, 5.884], [-6.214, -4.178, 5.977], [-6.245, 0.003, 5.89], [-2.061, 0.028, 5.972], [-10.328, -6.232, 7.488], [-2.136, -2.111, 7.538], [-6.274, -2.043, 7.559], [-6.318, -6.228, 7.702], [-8.434, -6.167, 9.368], [-4.144, -7.806, 9.37], [-4.173, -1.124, 9.38], [-8.332, -2.898, 9.381], [-4.155, -4.514, 9.385], [-6.602, -1.203, 10.05], [-6.591, -7.748, 10.088], [-2.457, -2.811, 10.055], [-10.799, -6.154, 10.067], [-6.591, -4.569, 10.086], [-0.715, -1.175, 10.938], [-4.873, -2.837, 10.943], [-9.045, -4.486, 10.982], [-9.043, -7.843, 10.987], [-4.869, -6.162, 10.991], [-7.341, -2.845, 11.782], [-3.186, -1.166, 11.785], [-11.498, -7.831, 11.791], [-7.352, -6.16, 11.802], [-3.189, -4.49, 11.8], [-1.527, -2.807, 12.571], [-9.835, -6.159, 12.556], [-5.676, -7.832, 12.576], [-5.68, -4.484, 12.576], [-5.69, -1.196, 12.57], [-8.105, -1.178, 13.392], [-8.113, -4.489, 13.394], [-3.952, -2.83, 13.393], [-8.111, -7.834, 13.393], [-3.949, -6.165, 13.396], [-2.272, -4.493, 14.24], [-6.425, -6.163, 14.229], [-10.581, -7.826, 14.24], [-2.274, -1.176, 14.254], [-6.43, -2.836, 14.254], [-4.76, -4.498, 15.036], [-8.916, -6.162, 15.027], [-4.76, -7.822, 15.042], [-4.763, -1.174, 15.042], [-8.914, -2.833, 15.04], [-7.235, -4.506, 15.839], [-3.081, -6.162, 15.838], [-7.235, -7.813, 15.841], [-7.236, -1.171, 15.847], [-3.084, -2.838, 15.843], [-9.728, -4.501, 16.642], [-5.572, -6.159, 16.654], [-9.724, -7.815, 16.648], [-1.416, -1.171, 16.655], [-5.572, -2.839, 16.649], [-3.906, -4.505, 17.463], [-8.063, -6.156, 17.464], [-3.907, -7.809, 17.466], [-3.906, -1.169, 17.46], [-8.06, -2.841, 17.459], [-6.38, -4.496, 18.266], [-10.527, -6.158, 18.273], [-6.38, -7.819, 18.269], [-6.379, -1.173, 18.26], [-2.225, -2.836, 18.259], [-8.866, -4.494, 19.065], [-4.716, -6.154, 19.088], [-8.864, -7.821, 19.068], [-0.554, -1.174, 19.051], [-4.713, -2.833, 19.054]]}}, {"contact_face": "(011)", "contact_strains_percent": [4.9, -5.1], "area_angstrom2": 51.8, "formula": "As27Ga12In12Ni52V21", "electron_barrier_eV": 0.04, "hole_barrier_eV": 0.48, "interface_energy_J_per_m2": 0.62, "rough_electron_barriers_at_the_semiconductors_upper_and_lower_faces_from_the_field_in_its_middle_eV": [-0.2, 0.28], "k_mesh": [6, 4, 1], "largest_force_eV_per_angstrom": 0.039, "relaxation_settled": true, "thickest_mixed_layer_angstrom": 0.3, "contact_atoms": 73, "contact_atoms_over_3.6_angstrom_from_the_semiconductors": 45, "structure_from_the_learned_potential": {"lattice_angstrom": [[4.154, 4.154, 0.0], [-8.308, 4.154, 0.0], [3.91, -1.742, 39.831]], "species": ["Ni", "Ni", "Ni", "Ni", "Ni", "V", "V", "V", "V", "V", "Ni", "Ni", "Ni", "Ni", "Ni", "Ni", "Ni", "Ni", "Ni", "Ni", "As", "As", "As", "Ni", "Ni", "In", "In", "In", "As", "As", "As", "Ga", "Ga", "Ga", "As", "As", "As", "In", "In", "In", "As", "As", "As", "Ga", "Ga", "Ga", "As", "As", "As", "In", "In", "In", "As", "As", "As", "Ga", "Ga", "Ga", "As", "As", "As", "In", "In", "In", "As", "As", "As", "Ga", "Ga", "Ga", "V", "As", "As", "As", "Ni", "Ni", "Ni", "Ni", "Ni", "Ni", "Ni", "Ni", "Ni", "Ni", "V", "V", "V", "V", "V", "Ni", "Ni", "Ni", "Ni", "Ni", "Ni", "Ni", "Ni", "Ni", "Ni", "V", "V", "V", "V", "V", "Ni", "Ni", "Ni", "Ni", "Ni", "Ni", "Ni", "Ni", "Ni", "Ni", "V", "V", "V", "V", "V", "Ni", "Ni", "Ni", "Ni", "Ni"], "cartesian_positions_angstrom": [[-0.247, 3.512, -16.274], [-2.758, 3.521, -16.261], [2.238, 3.517, -16.266], [-3.598, 7.681, -16.221], [-5.26, 3.529, -16.211], [-0.025, 5.774, -15.192], [-1.685, 1.61, -15.203], [-2.551, 5.787, -15.164], [0.796, 1.599, -15.155], [-5.062, 5.785, -15.128], [-1.421, 3.871, -14.203], [1.096, 3.766, -14.151], [-3.897, 3.853, -14.139], [3.521, 3.824, -14.107], [-6.432, 3.836, -14.057], [-2.855, 1.944, -13.057], [-0.431, 1.983, -12.969], [-1.17, 6.136, -12.951], [-3.64, 6.098, -12.932], [-6.179, 5.963, -12.811], [-0.021, 4.224, -12.195], [-7.803, 4.186, -12.079], [-4.713, 4.139, -12.021], [-2.361, 4.114, -12.006], [2.307, 4.176, -11.983], [-2.049, 2.088, -10.362], [-2.135, 5.974, -10.275], [2.102, 2.432, -10.171], [0.002, 6.22, -8.701], [-0.017, 2.088, -8.65], [-4.142, 6.236, -8.598], [-4.16, 4.124, -7.295], [0.019, 0.021, -7.269], [-0.008, 4.17, -7.297], [-6.22, 4.155, -5.911], [2.075, 4.157, -5.925], [-2.08, 4.151, -5.923], [-2.077, 6.231, -4.323], [2.077, 2.077, -4.323], [-2.077, 2.077, -4.323], [0.0, 6.231, -2.726], [-4.154, 6.231, -2.726], [0.0, 2.077, -2.726], [-4.154, 4.154, -1.363], [0.0, 0.0, -1.363], [0.0, 4.154, -1.363], [-6.231, 4.154, 0.0], [2.077, 4.154, 0.0], [-2.077, 4.154, 0.0], [-2.077, 6.231, 1.597], [2.077, 2.077, 1.597], [-2.077, 2.077, 1.597], [0.0, 6.231, 3.195], [-4.154, 6.231, 3.195], [0.0, 2.077, 3.195], [-4.154, 4.154, 4.557], [0.0, 0.0, 4.557], [0.0, 4.154, 4.557], [-6.22, 4.12, 5.949], [2.065, 4.202, 5.917], [-2.077, 4.129, 5.95], [2.084, 2.111, 7.444], [-2.056, 6.182, 7.559], [-2.13, 2.076, 7.585], [0.026, 1.995, 9.054], [-4.174, 6.299, 9.074], [-0.027, 6.189, 9.288], [-7.948, 4.171, 10.552], [-4.57, 4.407, 10.581], [0.014, 3.799, 10.689], [-0.023, 6.217, 11.765], [2.192, 2.434, 11.814], [-1.662, 1.905, 12.019], [-2.515, 6.022, 12.056], [-6.331, 4.256, 12.424], [3.598, 4.131, 12.75], [-1.318, 4.168, 12.778], [1.106, 4.229, 12.829], [-3.841, 4.23, 12.836], [-0.246, 2.251, 13.926], [-1.114, 6.5, 13.943], [-2.822, 2.31, 13.972], [-3.63, 6.488, 14.002], [2.224, 2.256, 14.022], [-7.487, 4.508, 15.0], [-4.999, 4.512, 15.032], [-0.034, 4.513, 15.028], [-2.522, 4.523, 15.037], [2.478, 4.5, 15.034], [-1.445, 2.604, 16.067], [1.029, 2.602, 16.091], [-3.948, 2.6, 16.093], [-2.282, 6.762, 16.106], [-4.777, 6.761, 16.118], [-6.178, 4.869, 17.172], [-3.68, 4.865, 17.171], [-0.355, 0.714, 17.158], [-1.185, 4.864, 17.164], [1.307, 4.864, 17.158], [-2.6, 2.955, 18.224], [-0.118, 2.959, 18.243], [-5.101, 2.962, 18.24], [2.364, 2.965, 18.254], [-3.448, 7.12, 18.254], [-2.348, 5.208, 19.288], [0.147, 5.209, 19.291], [-4.846, 5.212, 19.297], [-1.521, 1.056, 19.301], [0.968, 1.058, 19.306], [-6.256, 3.322, 20.379], [-3.761, 3.323, 20.372], [-4.604, 7.481, 20.395], [-1.279, 3.326, 20.387], [1.209, 3.328, 20.403], [-2.681, 1.422, 21.455], [-0.2, 1.424, 21.451], [-1.002, 5.569, 21.429], [-6.001, 5.572, 21.433], [-3.497, 5.567, 21.42], [-2.442, 3.669, 22.527], [0.04, 3.677, 22.543], [-4.924, 3.664, 22.501], [2.541, 3.674, 22.534], [-3.268, 7.822, 22.507]]}, "structure_relaxed_in_r2scan": {"lattice_angstrom": [[4.154, 4.154, 0.0], [-8.308, 4.154, 0.0], [3.95, -1.757, 39.876]], "species": ["Ni", "Ni", "Ni", "Ni", "Ni", "V", "V", "V", "V", "V", "Ni", "Ni", "Ni", "Ni", "Ni", "Ni", "Ni", "Ni", "Ni", "Ni", "As", "As", "As", "Ni", "Ni", "In", "In", "In", "As", "As", "As", "Ga", "Ga", "Ga", "As", "As", "As", "In", "In", "In", "As", "As", "As", "Ga", "Ga", "Ga", "As", "As", "As", "In", "In", "In", "As", "As", "As", "Ga", "Ga", "Ga", "As", "As", "As", "In", "In", "In", "As", "As", "As", "Ga", "Ga", "Ga", "V", "As", "As", "As", "Ni", "Ni", "Ni", "Ni", "Ni", "Ni", "Ni", "Ni", "Ni", "Ni", "V", "V", "V", "V", "V", "Ni", "Ni", "Ni", "Ni", "Ni", "Ni", "Ni", "Ni", "Ni", "Ni", "V", "V", "V", "V", "V", "Ni", "Ni", "Ni", "Ni", "Ni", "Ni", "Ni", "Ni", "Ni", "Ni", "V", "V", "V", "V", "V", "Ni", "Ni", "Ni", "Ni", "Ni"], "cartesian_positions_angstrom": [[-0.26, 3.5, -16.284], [-2.772, 3.512, -16.264], [2.233, 3.51, -16.273], [-3.611, 7.669, -16.222], [-5.275, 3.518, -16.22], [-0.025, 5.737, -15.178], [-1.694, 1.594, -15.224], [-2.546, 5.772, -15.164], [0.792, 1.573, -15.162], [-5.07, 5.751, -15.129], [-1.421, 3.845, -14.202], [1.097, 3.722, -14.15], [-3.893, 3.824, -14.135], [3.505, 3.798, -14.107], [-6.428, 3.812, -14.074], [-2.823, 1.935, -13.06], [-0.408, 1.991, -12.974], [-1.157, 6.142, -12.947], [-3.644, 6.104, -12.944], [-6.176, 5.942, -12.796], [-0.016, 4.236, -12.213], [-7.787, 4.202, -12.097], [-4.716, 4.148, -12.023], [-2.365, 4.126, -12.001], [2.32, 4.186, -11.972], [-2.067, 2.097, -10.361], [-2.121, 5.983, -10.287], [2.109, 2.43, -10.174], [-0.002, 6.228, -8.679], [-0.021, 2.096, -8.647], [-4.13, 6.246, -8.59], [-4.161, 4.131, -7.289], [0.021, 0.03, -7.266], [-0.007, 4.17, -7.288], [-6.22, 4.158, -5.907], [2.078, 4.16, -5.918], [-2.083, 4.152, -5.916], [-2.077, 6.231, -4.323], [2.077, 2.077, -4.323], [-2.077, 2.077, -4.323], [0.0, 6.231, -2.726], [-4.154, 6.231, -2.726], [0.0, 2.077, -2.726], [-4.154, 4.154, -1.363], [0.0, 0.0, -1.363], [0.0, 4.154, -1.363], [-6.231, 4.154, 0.0], [2.077, 4.154, 0.0], [-2.077, 4.154, 0.0], [-2.077, 6.231, 1.597], [2.077, 2.077, 1.597], [-2.077, 2.077, 1.597], [0.0, 6.231, 3.195], [-4.154, 6.231, 3.195], [0.0, 2.077, 3.195], [-4.154, 4.154, 4.557], [0.0, 0.0, 4.557], [0.0, 4.154, 4.557], [-6.221, 4.129, 5.932], [2.066, 4.203, 5.904], [-2.074, 4.128, 5.924], [2.091, 2.116, 7.439], [-2.058, 6.182, 7.532], [-2.122, 2.082, 7.573], [0.029, 1.994, 9.054], [-4.159, 6.3, 9.065], [-0.027, 6.21, 9.253], [-7.929, 4.159, 10.564], [-4.647, 4.416, 10.563], [0.04, 3.782, 10.7], [-0.029, 6.201, 11.733], [2.25, 2.463, 11.799], [-1.7, 1.913, 12.018], [-2.49, 6.009, 12.056], [-6.345, 4.267, 12.439], [3.578, 4.169, 12.757], [-1.308, 4.153, 12.779], [1.094, 4.224, 12.84], [-3.842, 4.214, 12.782], [-0.285, 2.263, 13.951], [-1.139, 6.504, 13.937], [-2.862, 2.332, 13.964], [-3.655, 6.509, 13.963], [2.19, 2.267, 14.009], [-7.488, 4.519, 14.984], [-5.002, 4.527, 15.011], [-0.045, 4.524, 15.021], [-2.535, 4.541, 15.027], [2.475, 4.526, 15.018], [-1.466, 2.607, 16.067], [1.015, 2.608, 16.079], [-3.967, 2.604, 16.097], [-2.297, 6.76, 16.096], [-4.793, 6.761, 16.095], [-6.172, 4.882, 17.171], [-3.682, 4.877, 17.171], [-0.351, 0.725, 17.16], [-1.187, 4.877, 17.171], [1.306, 4.877, 17.16], [-2.597, 2.956, 18.224], [-0.107, 2.964, 18.249], [-5.107, 2.968, 18.243], [2.371, 2.965, 18.25], [-3.454, 7.117, 18.257], [-2.349, 5.201, 19.295], [0.147, 5.203, 19.297], [-4.849, 5.203, 19.312], [-1.522, 1.051, 19.31], [0.964, 1.052, 19.319], [-6.235, 3.323, 20.391], [-3.738, 3.322, 20.382], [-4.587, 7.481, 20.412], [-1.259, 3.325, 20.4], [1.225, 3.328, 20.42], [-2.671, 1.406, 21.48], [-0.192, 1.414, 21.479], [-0.985, 5.558, 21.448], [-5.99, 5.559, 21.462], [-3.481, 5.558, 21.447], [-2.429, 3.641, 22.546], [0.051, 3.652, 22.568], [-4.911, 3.638, 22.512], [2.55, 3.645, 22.563], [-3.252, 7.794, 22.526]]}}, {"contact_face": "(001)", "contact_strains_percent": [1.7, -4.0], "area_angstrom2": 103.5, "formula": "As54Ga24In24Ni99V48", "electron_barrier_eV": -0.0, "hole_barrier_eV": 0.52, "interface_energy_J_per_m2": 0.95, "k_mesh": [4, 2, 1], "largest_force_eV_per_angstrom": 0.083, "relaxation_settled": true, "thickest_mixed_layer_angstrom": 2.0, "contact_atoms": 147, "contact_atoms_over_3.6_angstrom_from_the_semiconductors": 89, "structure_from_the_learned_potential": {"lattice_angstrom": [[8.308, 0.0, 0.0], [0.0, 12.462, 0.0], [2.126, 4.68, 39.92]], "species": ["Ni", "Ni", "Ni", "Ni", "Ni", "Ni", "Ni", "Ni", "Ni", "Ni", "Ni", "Ni", "V", "V", "V", "V", "V", "V", "V", "V", "V", "V", "V", "V", "Ni", "Ni", "Ni", "Ni", "Ni", "Ni", "Ni", "Ni", "Ni", "As", "Ni", "As", "As", "Ni", "Ni", "As", "As", "As", "As", "Ni", "In", "In", "In", "In", "In", "In", "As", "As", "As", "As", "As", "As", "Ga", "Ga", "Ga", "Ga", "Ga", "Ga", "As", "As", "As", "As", "As", "As", "In", "In", "In", "In", "In", "In", "As", "As", "As", "As", "As", "As", "Ga", "Ga", "Ga", "Ga", "Ga", "Ga", "As", "As", "As", "As", "As", "As", "In", "In", "In", "In", "In", "In", "As", "As", "As", "As", "As", "As", "Ga", "Ga", "Ga", "Ga", "Ga", "Ga", "As", "As", "As", "As", "As", "As", "In", "In", "In", "In", "In", "In", "As", "As", "As", "As", "As", "As", "Ga", "Ga", "Ga", "Ni", "Ga", "Ga", "Ni", "Ga", "Ni", "Ni", "As", "Ni", "As", "As", "As", "As", "Ni", "Ni", "Ni", "Ni", "Ni", "Ni", "Ni", "Ni", "Ni", "V", "V", "V", "V", "V", "V", "V", "V", "V", "V", "V", "V", "Ni", "Ni", "Ni", "Ni", "Ni", "Ni", "Ni", "Ni", "Ni", "Ni", "Ni", "Ni", "Ni", "Ni", "Ni", "Ni", "Ni", "Ni", "Ni", "Ni", "Ni", "Ni", "Ni", "Ni", "V", "V", "V", "V", "V", "V", "V", "V", "V", "V", "V", "V", "Ni", "Ni", "Ni", "Ni", "Ni", "Ni", "Ni", "Ni", "Ni", "Ni", "Ni", "Ni", "Ni", "Ni", "Ni", "Ni", "Ni", "Ni", "Ni", "Ni", "Ni", "Ni", "Ni", "Ni", "V", "V", "V", "V", "V", "V", "V", "V", "V", "V", "V", "V", "Ni", "Ni", "Ni", "Ni", "Ni", "Ni", "Ni", "Ni", "Ni", "Ni", "Ni", "Ni"], "cartesian_positions_angstrom": [[4.316, 4.127, -15.786], [0.146, 4.085, -15.786], [4.302, 10.354, -15.782], [5.693, 2.026, -15.768], [5.76, 8.283, -15.774], [0.134, 10.296, -15.769], [7.113, 6.175, -15.759], [7.059, 12.389, -15.76], [1.601, 8.257, -15.762], [1.537, 2.01, -15.748], [2.901, 12.425, -15.745], [2.978, 6.212, -15.736], [6.339, 10.351, -14.594], [6.359, 4.115, -14.588], [2.207, 4.136, -14.589], [2.206, 10.356, -14.602], [7.874, 8.157, -14.583], [4.945, -0.002, -14.536], [3.748, 8.272, -14.54], [7.773, 1.94, -14.5], [3.617, 2.047, -14.484], [0.797, 12.355, -14.466], [5.076, 6.27, -14.436], [0.908, 6.171, -14.429], [5.806, 2.006, -13.225], [1.508, 2.066, -13.197], [7.084, 6.163, -13.154], [2.974, 6.202, -13.149], [6.984, 12.251, -13.144], [4.297, 10.365, -13.156], [1.724, 8.325, -13.176], [8.264, 10.105, -13.161], [2.87, -0.006, -13.136], [4.256, 4.19, -13.043], [6.007, 8.537, -13.014], [0.082, 4.054, -13.044], [2.06, 10.495, -12.127], [2.143, 4.134, -12.076], [6.305, 4.115, -12.087], [3.95, 8.006, -12.036], [8.08, 7.871, -11.979], [0.589, 0.34, -11.942], [4.939, 0.157, -11.938], [3.72, 2.147, -11.958], [6.45, 10.328, -11.061], [2.195, 5.825, -10.269], [6.359, 5.795, -10.257], [6.094, 2.518, -10.214], [1.856, 2.51, -10.176], [2.136, 10.369, -9.506], [4.552, 10.373, -8.747], [8.03, 10.386, -8.716], [4.029, 2.072, -8.661], [4.254, 6.253, -8.685], [0.096, 6.237, -8.665], [8.157, 2.101, -8.6], [-0.049, -0.002, -7.287], [8.292, 4.192, -7.236], [8.296, 8.298, -7.3], [4.189, 12.432, -7.325], [4.143, 4.182, -7.288], [4.23, 8.324, -7.31], [6.216, 0.008, -5.905], [6.208, 4.159, -5.908], [6.26, 8.297, -5.902], [2.077, 12.44, -5.97], [2.077, 4.157, -5.914], [2.108, 8.328, -5.969], [6.231, 10.385, -4.323], [6.231, 2.077, -4.323], [6.231, 6.231, -4.323], [2.077, 10.385, -4.323], [2.077, 2.077, -4.323], [2.077, 6.231, -4.323], [0.0, 10.385, -2.726], [8.308, 2.077, -2.726], [8.308, 6.231, -2.726], [4.154, 10.385, -2.726], [4.154, 2.077, -2.726], [4.154, 6.231, -2.726], [0.0, 0.0, -1.363], [8.308, 4.154, -1.363], [8.308, 8.308, -1.363], [4.154, 12.462, -1.363], [4.154, 4.154, -1.363], [4.154, 8.308, -1.363], [6.231, 0.0, 0.0], [6.231, 4.154, 0.0], [6.231, 8.308, 0.0], [2.077, 12.462, 0.0], [2.077, 4.154, 0.0], [2.077, 8.308, 0.0], [6.231, 10.385, 1.597], [6.231, 2.077, 1.597], [6.231, 6.231, 1.597], [2.077, 10.385, 1.597], [2.077, 2.077, 1.597], [2.077, 6.231, 1.597], [0.0, 10.385, 3.195], [8.308, 2.077, 3.195], [8.308, 6.231, 3.195], [4.154, 10.385, 3.195], [4.154, 2.077, 3.195], [4.154, 6.231, 3.195], [0.0, 0.0, 4.557], [8.308, 4.154, 4.557], [8.308, 8.308, 4.557], [4.154, 12.462, 4.557], [4.154, 4.154, 4.557], [4.154, 8.308, 4.557], [6.24, -0.033, 5.924], [6.22, 4.141, 5.918], [6.258, 8.311, 5.971], [2.072, 12.496, 5.904], [2.042, 4.136, 5.94], [2.091, 8.278, 5.953], [2.256, 10.419, 7.448], [6.094, 2.049, 7.486], [6.275, 6.2, 7.531], [1.805, 2.062, 7.552], [1.977, 6.192, 7.565], [6.406, 10.392, 7.589], [3.955, 2.299, 9.017], [4.124, 6.25, 9.085], [4.302, 10.695, 9.123], [0.297, 10.474, 9.151], [8.242, 5.8, 9.251], [8.032, 2.048, 9.255], [0.053, 8.287, 10.148], [4.172, 8.547, 10.194], [4.151, 4.226, 10.638], [8.2, 3.934, 10.656], [4.181, 0.839, 10.949], [7.946, 0.362, 11.158], [0.893, 10.831, 11.397], [6.251, 2.868, 11.424], [3.868, 6.591, 11.451], [4.891, 11.149, 11.446], [6.396, 9.323, 11.471], [8.09, 6.392, 11.533], [1.84, 2.928, 11.601], [2.894, 10.8, 12.491], [1.778, 6.822, 12.486], [5.864, 6.618, 12.624], [1.7, 0.586, 12.607], [4.367, 8.789, 12.646], [0.198, 8.737, 12.634], [5.959, 0.73, 12.631], [2.949, 4.667, 12.721], [4.227, 2.562, 12.73], [8.22, 2.385, 12.752], [7.168, 11.029, 12.745], [7.068, 4.596, 12.826], [0.843, 4.632, 13.932], [3.767, 0.43, 13.938], [5.09, 10.885, 13.971], [0.922, 10.85, 13.993], [6.465, 8.813, 14.041], [2.279, 8.806, 14.05], [3.713, 6.718, 14.071], [4.966, 4.652, 14.074], [7.911, 6.683, 14.082], [2.18, 2.576, 14.096], [7.914, 0.462, 14.102], [6.313, 2.614, 14.164], [4.39, 8.803, 15.25], [1.648, 0.49, 15.256], [5.768, 0.48, 15.256], [0.219, 8.789, 15.271], [2.928, 4.622, 15.281], [7.151, 10.869, 15.273], [3.014, 10.881, 15.279], [0.167, 2.558, 15.306], [4.282, 2.522, 15.304], [5.78, 6.723, 15.319], [7.115, 4.641, 15.32], [1.616, 6.709, 15.323], [5.079, 10.865, 16.532], [2.309, 8.796, 16.528], [3.693, 0.472, 16.53], [0.922, 10.87, 16.527], [6.457, 8.795, 16.548], [5.024, 4.618, 16.532], [2.249, 2.553, 16.579], [7.845, 0.481, 16.544], [3.691, 6.712, 16.552], [0.88, 4.637, 16.533], [6.406, 2.547, 16.571], [7.842, 6.722, 16.569], [2.998, 10.862, 17.802], [0.227, 8.795, 17.815], [1.607, 0.471, 17.813], [7.151, 10.861, 17.817], [4.379, 8.789, 17.808], [2.961, 4.638, 17.82], [0.187, 2.563, 17.833], [5.756, 0.464, 17.817], [1.606, 6.713, 17.824], [7.117, 4.638, 17.826], [4.337, 2.551, 17.836], [5.756, 6.704, 17.819], [5.07, 10.858, 19.088], [2.303, 8.79, 19.083], [3.679, 0.471, 19.082], [0.922, 10.866, 19.086], [6.452, 8.785, 19.087], [5.045, 4.628, 19.089], [2.277, 2.552, 19.094], [7.835, 0.476, 19.083], [3.677, 6.711, 19.093], [0.895, 4.635, 19.09], [6.429, 2.548, 19.091], [7.831, 6.712, 19.094], [2.998, 10.861, 20.358], [0.222, 8.789, 20.343], [1.607, 0.476, 20.342], [7.15, 10.862, 20.354], [4.374, 8.785, 20.349], [2.973, 4.631, 20.353], [0.204, 2.554, 20.348], [5.758, 0.473, 20.344], [1.599, 6.712, 20.355], [7.124, 4.63, 20.348], [4.357, 2.55, 20.35], [5.748, 6.708, 20.355], [0.928, 10.858, 21.621], [6.446, 8.79, 21.619], [7.845, 0.469, 21.604], [5.078, 10.86, 21.636], [2.295, 8.782, 21.621], [0.892, 4.637, 21.618], [6.432, 2.558, 21.604], [3.693, 0.464, 21.616], [7.819, 6.706, 21.615], [5.042, 4.636, 21.627], [2.28, 2.554, 21.609], [3.668, 6.7, 21.632], [3.013, 10.855, 22.938], [0.211, 8.78, 22.864], [1.629, 0.465, 22.865], [7.166, 10.873, 22.922], [4.366, 8.781, 22.881], [2.96, 4.618, 22.91], [0.203, 2.551, 22.87], [5.784, 0.484, 22.878], [1.588, 6.696, 22.909], [7.118, 4.634, 22.886], [4.353, 2.55, 22.874], [5.743, 6.711, 22.909]]}, "structure_relaxed_in_r2scan": {"lattice_angstrom": [[8.308, 0.0, 0.0], [0.0, 12.462, 0.0], [2.119, 4.689, 39.932]], "species": ["Ni", "Ni", "Ni", "Ni", "Ni", "Ni", "Ni", "Ni", "Ni", "Ni", "Ni", "Ni", "V", "V", "V", "V", "V", "V", "V", "V", "V", "V", "V", "V", "Ni", "Ni", "Ni", "Ni", "Ni", "Ni", "Ni", "Ni", "Ni", "As", "Ni", "As", "As", "Ni", "Ni", "As", "As", "As", "As", "Ni", "In", "In", "In", "In", "In", "In", "As", "As", "As", "As", "As", "As", "Ga", "Ga", "Ga", "Ga", "Ga", "Ga", "As", "As", "As", "As", "As", "As", "In", "In", "In", "In", "In", "In", "As", "As", "As", "As", "As", "As", "Ga", "Ga", "Ga", "Ga", "Ga", "Ga", "As", "As", "As", "As", "As", "As", "In", "In", "In", "In", "In", "In", "As", "As", "As", "As", "As", "As", "Ga", "Ga", "Ga", "Ga", "Ga", "Ga", "As", "As", "As", "As", "As", "As", "In", "In", "In", "In", "In", "In", "As", "As", "As", "As", "As", "As", "Ga", "Ga", "Ga", "Ni", "Ga", "Ga", "Ni", "Ga", "Ni", "Ni", "As", "Ni", "As", "As", "As", "As", "Ni", "Ni", "Ni", "Ni", "Ni", "Ni", "Ni", "Ni", "Ni", "V", "V", "V", "V", "V", "V", "V", "V", "V", "V", "V", "V", "Ni", "Ni", "Ni", "Ni", "Ni", "Ni", "Ni", "Ni", "Ni", "Ni", "Ni", "Ni", "Ni", "Ni", "Ni", "Ni", "Ni", "Ni", "Ni", "Ni", "Ni", "Ni", "Ni", "Ni", "V", "V", "V", "V", "V", "V", "V", "V", "V", "V", "V", "V", "Ni", "Ni", "Ni", "Ni", "Ni", "Ni", "Ni", "Ni", "Ni", "Ni", "Ni", "Ni", "Ni", "Ni", "Ni", "Ni", "Ni", "Ni", "Ni", "Ni", "Ni", "Ni", "Ni", "Ni", "V", "V", "V", "V", "V", "V", "V", "V", "V", "V", "V", "V", "Ni", "Ni", "Ni", "Ni", "Ni", "Ni", "Ni", "Ni", "Ni", "Ni", "Ni", "Ni"], "cartesian_positions_angstrom": [[4.313, 4.118, -15.773], [0.146, 4.068, -15.76], [4.307, 10.35, -15.78], [5.704, 2.013, -15.778], [5.765, 8.273, -15.768], [0.129, 10.287, -15.752], [7.124, 6.168, -15.748], [7.064, 12.382, -15.757], [1.59, 8.249, -15.749], [1.552, 2.002, -15.75], [2.914, 12.432, -15.74], [2.971, 6.208, -15.728], [6.332, 10.344, -14.56], [6.344, 4.112, -14.602], [2.193, 4.153, -14.598], [2.21, 10.361, -14.624], [7.861, 8.147, -14.586], [4.972, -0.03, -14.542], [3.748, 8.238, -14.58], [7.788, 1.922, -14.512], [3.64, 2.034, -14.49], [0.817, 12.366, -14.483], [5.082, 6.266, -14.418], [0.902, 6.169, -14.368], [5.826, 1.965, -13.253], [1.537, 2.067, -13.204], [7.082, 6.169, -13.152], [2.98, 6.26, -13.145], [7.016, 12.255, -13.165], [4.226, 10.288, -13.154], [1.743, 8.385, -13.183], [8.268, 10.102, -13.158], [2.906, 0.008, -13.156], [4.211, 4.232, -13.06], [5.983, 8.508, -13.025], [0.051, 4.03, -13.04], [2.033, 10.561, -12.102], [2.109, 4.167, -12.089], [6.256, 4.084, -12.108], [3.92, 8.061, -11.995], [8.074, 7.891, -11.969], [0.609, 0.35, -11.929], [4.969, 0.16, -11.92], [3.76, 2.197, -11.98], [6.419, 10.321, -11.086], [2.197, 5.858, -10.301], [6.371, 5.793, -10.316], [6.077, 2.524, -10.212], [1.867, 2.55, -10.196], [2.145, 10.329, -9.502], [4.565, 10.364, -8.726], [8.018, 10.374, -8.72], [4.02, 2.067, -8.639], [4.266, 6.259, -8.7], [0.091, 6.242, -8.676], [8.163, 2.088, -8.62], [-0.047, -0.007, -7.296], [8.292, 4.188, -7.263], [8.289, 8.289, -7.302], [4.189, 12.435, -7.316], [4.14, 4.185, -7.302], [4.233, 8.309, -7.308], [6.221, 0.008, -5.899], [6.21, 4.159, -5.912], [6.258, 8.296, -5.891], [2.072, 12.44, -5.96], [2.072, 4.158, -5.914], [2.104, 8.324, -5.963], [6.231, 10.385, -4.323], [6.231, 2.077, -4.323], [6.231, 6.231, -4.323], [2.077, 10.385, -4.323], [2.077, 2.077, -4.323], [2.077, 6.231, -4.323], [0.0, 10.385, -2.726], [8.308, 2.077, -2.726], [8.308, 6.231, -2.726], [4.154, 10.385, -2.726], [4.154, 2.077, -2.726], [4.154, 6.231, -2.726], [0.0, 0.0, -1.363], [8.308, 4.154, -1.363], [8.308, 8.308, -1.363], [4.154, 12.462, -1.363], [4.154, 4.154, -1.363], [4.154, 8.308, -1.363], [6.231, 0.0, 0.0], [6.231, 4.154, 0.0], [6.231, 8.308, 0.0], [2.077, 12.462, 0.0], [2.077, 4.154, 0.0], [2.077, 8.308, 0.0], [6.231, 10.385, 1.597], [6.231, 2.077, 1.597], [6.231, 6.231, 1.597], [2.077, 10.385, 1.597], [2.077, 2.077, 1.597], [2.077, 6.231, 1.597], [0.0, 10.385, 3.195], [8.308, 2.077, 3.195], [8.308, 6.231, 3.195], [4.154, 10.385, 3.195], [4.154, 2.077, 3.195], [4.154, 6.231, 3.195], [0.0, 0.0, 4.557], [8.308, 4.154, 4.557], [8.308, 8.308, 4.557], [4.154, 12.462, 4.557], [4.154, 4.154, 4.557], [4.154, 8.308, 4.557], [6.238, -0.033, 5.915], [6.219, 4.158, 5.916], [6.256, 8.32, 5.958], [2.079, 12.498, 5.899], [2.044, 4.144, 5.932], [2.095, 8.278, 5.938], [2.27, 10.412, 7.443], [6.132, 2.058, 7.484], [6.28, 6.223, 7.548], [1.828, 2.069, 7.555], [1.964, 6.198, 7.572], [6.403, 10.393, 7.594], [4.0, 2.298, 9.018], [4.12, 6.249, 9.088], [4.3, 10.656, 9.136], [0.3, 10.485, 9.112], [8.244, 5.81, 9.243], [8.074, 2.017, 9.229], [0.054, 8.345, 10.172], [4.18, 8.52, 10.204], [4.088, 4.233, 10.648], [8.197, 3.916, 10.603], [4.122, 0.882, 11.003], [7.943, 0.382, 11.186], [0.861, 10.81, 11.401], [6.295, 2.839, 11.443], [3.835, 6.579, 11.469], [4.855, 11.188, 11.453], [6.415, 9.39, 11.48], [8.073, 6.418, 11.475], [1.872, 2.845, 11.582], [2.878, 10.823, 12.506], [1.714, 6.717, 12.552], [5.844, 6.618, 12.648], [1.656, 0.573, 12.627], [4.422, 8.794, 12.644], [0.16, 8.741, 12.651], [5.938, 0.729, 12.634], [2.924, 4.622, 12.728], [4.3, 2.612, 12.75], [8.26, 2.431, 12.783], [7.165, 11.068, 12.783], [7.093, 4.613, 12.801], [0.847, 4.592, 13.952], [3.749, 0.447, 13.914], [5.075, 10.89, 13.982], [0.913, 10.835, 14.002], [6.478, 8.807, 14.054], [2.3, 8.787, 13.973], [3.684, 6.712, 14.066], [4.967, 4.648, 14.044], [7.893, 6.68, 14.082], [2.222, 2.558, 14.106], [7.879, 0.495, 14.108], [6.354, 2.643, 14.172], [4.385, 8.793, 15.233], [1.627, 0.487, 15.257], [5.761, 0.474, 15.256], [0.231, 8.797, 15.258], [2.933, 4.619, 15.282], [7.157, 10.88, 15.272], [3.002, 10.87, 15.251], [0.179, 2.562, 15.325], [4.304, 2.522, 15.292], [5.766, 6.721, 15.301], [7.11, 4.649, 15.323], [1.608, 6.71, 15.306], [5.072, 10.853, 16.522], [2.309, 8.792, 16.506], [3.684, 0.461, 16.514], [0.925, 10.869, 16.528], [6.456, 8.794, 16.536], [5.023, 4.617, 16.528], [2.262, 2.551, 16.575], [7.842, 0.481, 16.546], [3.686, 6.706, 16.54], [0.883, 4.641, 16.533], [6.41, 2.544, 16.577], [7.838, 6.725, 16.554], [2.995, 10.859, 17.802], [0.228, 8.798, 17.81], [1.605, 0.478, 17.814], [7.149, 10.862, 17.824], [4.379, 8.777, 17.808], [2.964, 4.627, 17.822], [0.196, 2.564, 17.842], [5.754, 0.463, 17.816], [1.602, 6.717, 17.814], [7.115, 4.636, 17.83], [4.346, 2.539, 17.833], [5.757, 6.703, 17.818], [5.068, 10.853, 19.09], [2.304, 8.79, 19.082], [3.676, 0.463, 19.083], [0.922, 10.866, 19.09], [6.452, 8.785, 19.091], [5.042, 4.625, 19.092], [2.279, 2.553, 19.101], [7.832, 0.474, 19.091], [3.673, 6.704, 19.091], [0.898, 4.641, 19.09], [6.43, 2.55, 19.101], [7.831, 6.713, 19.093], [2.996, 10.853, 20.368], [0.223, 8.79, 20.346], [1.607, 0.473, 20.347], [7.149, 10.86, 20.366], [4.374, 8.779, 20.354], [2.968, 4.628, 20.362], [0.206, 2.556, 20.352], [5.755, 0.469, 20.349], [1.598, 6.714, 20.356], [7.124, 4.631, 20.349], [4.354, 2.546, 20.354], [5.747, 6.707, 20.355], [0.924, 10.861, 21.634], [6.448, 8.79, 21.63], [7.843, 0.476, 21.616], [5.077, 10.858, 21.643], [2.294, 8.78, 21.633], [0.891, 4.637, 21.624], [6.432, 2.559, 21.616], [3.69, 0.461, 21.624], [7.824, 6.709, 21.621], [5.043, 4.63, 21.63], [2.277, 2.548, 21.626], [3.67, 6.695, 21.634], [3.01, 10.85, 22.959], [0.211, 8.784, 22.882], [1.626, 0.465, 22.879], [7.163, 10.876, 22.948], [4.362, 8.779, 22.892], [2.96, 4.614, 22.923], [0.198, 2.555, 22.894], [5.775, 0.487, 22.887], [1.593, 6.698, 22.921], [7.117, 4.635, 22.891], [4.347, 2.549, 22.891], [5.745, 6.717, 22.916]]}}], "notes_on_the_results": {"notes": ["in cells 3 and 4 the two interfaces together are rich in the semiconductor's anions, as the search could choose among a face's endings and add atoms; a real contact with fewer to draw on could have another barrier", "at electron barriers under 0.17 eV the Fermi level is inside r²SCAN's own conduction band, whose electrons may hold the barrier up", "in 1 of its 4 cells the two crystals have mixed, so the interface isn't abrupt: the barrier there is that of the mixed layer found, and not of the contact's own crystal and face, and the interface energy includes the heat of that reaction, as far as this thin cell and short search let it go", "the search could add or remove atoms at the chemical potentials given, as if from a reservoir, and the interface energy includes what that gained; had the two crystals been their only source, with pure elements left over or the alloy's proportions shifted, the same cells would give 1.07 J/m², or less if those elements reacted in turn", "along (001) this ordered alloy is a stack of pure planes, and the search tried only three of each face's four endings, so which parent compound's layer meets the contact, and a surplus of up to a plane, may come from that limit or from only a slight preference", "the calculated gap is 0.2 to 0.4 eV narrower than the measured one"]}, "run_times": ["structure search with the learned potential PET-MAD, 8 runs (124 to 249 atoms): 763 to 1,454 s each on 16 vCPUs (AMD EPYC, Intel Xeon).", "r²SCAN relaxation in our DFT code, 2 runs (235 to 249 atoms): 339 to 451 s each on 60 vCPUs (AMD EPYC).", "r²SCAN single point in our DFT code (235 atoms): 2,013 s on 60 vCPUs (Intel Xeon).", "r²SCAN relaxation in our DFT code, 2 runs (124 to 147 atoms): 167 to 168 s each on 16 vCPUs (AMD EPYC, Intel Xeon).", "r²SCAN single point in our DFT code, 2 runs (124 to 147 atoms): 328 to 345 s each on 16 vCPUs (AMD EPYC).", "r²SCAN single point in our DFT code (249 atoms): 539 s on 60 vCPUs (Intel Xeon)."]}